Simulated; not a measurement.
{"formula": "LaRu2Sn2", "space_group": "I4/mmm", "property": "Mössbauer parameters", "of": {"nucleus": "99Ru"}, "method": {"name": "r²SCAN", "program": "dft", "known_error": "In our tests its isomer shifts missed 11 measured ones by 0.06 mm/s on average, of a range of 1.9."}, "notes": ["The parameters are for atoms at rest. Velocities are for the γ ray of 89.4 keV. The coupling is eQVzz, for the excited level's tabulated quadrupole moment Q of +231 mb (Stone, IAEA, INDC(NDS)-0833, 2021).", "The isomer shift is against Ru metal, from the density at the nucleus by a straight line that is fitted to the measured shifts of 11 sites. Four of those are complex ions, which we calculated in salts of our own choice. We haven't compared this nucleus's calculated couplings with measured ones.", "Spin–orbit coupling is left out, which can move the gradients at and beside Sn. In our tests it moved some heavy elements' by next to nothing, and Bi's in Bi₂Se₃ by over half."], "structure": {"cell": {"a": 4.568, "c": 10.695}, "sites": [["La", "2a", 0, 0, 0], ["Ru", "4d", 0, 0.5, 0.25], ["Sn", "4e", 0, 0, 0.3638]], "relaxed_in": "r²SCAN", "starting_structure": "a calculated one from the Alexandria database"}, "values": {"sites": {"Ru": {"isomer_shift_mm_per_s": -0.59, "quadrupole_coupling_mm_per_s": 0.12, "Vzz_1e21_V_per_m2": 1.6, "asymmetry": 0, "Vzz_axis": "along c"}}}, "ground_state": {"method": "r²SCAN", "program": "dft", "energy_above_hull_meV_per_atom": 65, "magnetic_order": "none"}, "notes_on_the_results": {"notes": ["By Löwdin's projections, Ru's d orbitals hold 7.59 electrons, and dxy + dx²−y² − (dxz + dyz)/2 − dz² is −0.19, with z along the axis of Vzz. These counts move charge from anions to cations, so they compare only between sites with like neighbours, and to about 0.03 electron. A positive imbalance makes Vzz more positive, but uneven p orbitals, which aren't counted, often outweigh it."]}, "run_times": {"this_property": ["r²SCAN single point with electric field gradients (5 atoms, 3,888 k-points): 17 s on 16 vCPUs (Intel Xeon).", "r²SCAN single point with electric field gradients (5 atoms, 1,600 k-points): 24 s on 4 vCPUs (Intel Xeon).", "r²SCAN single point (5 atoms, 864 k-points): 18 s on 4 vCPUs (Intel Xeon).", "Together these used 7.3 vCPU-minutes."]}}